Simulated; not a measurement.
{"formula": "MgCu2Si", "space_group": "Cmcm", "property": "band gap", "method": {"name": "HSE06, without phonons or spin–orbit coupling", "program": "dft", "known_error": "In our tests HSE06 closed several narrow gaps, of up to 0.3 eV, and an optical one of 0.75 eV. A zero can also be false where the real crystal has a lower symmetry."}, "structure": {"cell": {"a": 3.842, "b": 9.054, "c": 6.613}, "sites": [["Mg", "4c", 0, 0.0619, 0.25], ["Cu", "8f", 0, 0.3539, 0.0608], ["Si", "4c", 0, 0.7717, 0.25]], "relaxed_in": "r²SCAN", "starting_structure": "a calculated one from the Alexandria database"}, "values": {"band_gap_eV": 0.0}, "ground_state": {"method": "r²SCAN", "program": "dft", "energy_above_hull_meV_per_atom": 110, "band_gap_eV": 0.0, "magnetic_order": "none"}, "run_times": {"this_property": ["HSE06 single point with band energies (8 atoms, 144 k-points, bands at 6 k-points): 19 s on 16 vCPUs (AMD EPYC)."]}}